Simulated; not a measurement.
{"formula": "CsMnPO4", "space_group": "Pna2_1", "property": "magnetic ground state among collinear orders", "method": {"name": "r²SCAN+U (U = 1.7 eV on Mn)", "program": "dft", "known_error": "On oxides and halides with a U in our tests, it told rightly whether a magnet has a net moment or is an antiferromagnet in 158 of 184, missed measured ordered moments by 0.3 μB on average, and gave an order to 10 of 11 that really have none. Its competing phases and elements may have used any of our builds. Put on one zero, their energies agreed within 0.13 meV per atom in nine of ten, but about one magnetic run in fifty ended in another state."}, "notes": ["The moments are spins alone, and a site's is that within a sphere whose radius is about 0.4 of its atom's shortest bond.", "A label such as O1 counts that element's sites, in the structure's order.", "In our tests on oxides of divalent Mn or Ni, the gap in r²SCAN with a U was mostly too narrow, by up to 1.8 eV."], "caution": "Some of these results are doubtful; see the notes after them.", "structure": {"cell": {"a": 9.297, "b": 9.593, "c": 5.57}, "sites": [["Cs", "4a", 0.0044, 0.2154, 0], ["Mn", "4a", 0.18, 0.5808, 0.0115], ["P", "4a", 0.2007, 0.4141, 0.511], ["O", "4a", 0.036, 0.4082, 0.5053], ["O", "4a", 0.2404, 0.7752, 0.1082], ["O", "4a", 0.2514, 0.5331, 0.6778], ["O", "4a", 0.241, 0.9413, 0.7553]], "relaxed_in": "r²SCAN+U (U = 1.7 eV on Mn)", "starting_structure": "a guess, made by putting other elements into another crystal's structure, and relaxing or resizing it with learned potentials"}, "values": {"magnetic_order": "antiferromagnetic", "kind_of_order_is_decided_in_this_method": true, "net_moment_μB_per_formula_unit": 0.0, "site_moments_μB": {"Mn": [4.04, -4.04], "O1": [0.03, -0.03]}, "list_of_orders": [{"order": "the ground state's order (spins opposed in all of the Mn–Mn pairs at 4.62 Å, none at 5.67 Å and all at 5.70 Å)", "energy_meV_per_magnetic_atom": -3.8}, {"order": "spins opposed in all of the Mn–Mn pairs at 4.62 Å, half at 5.67 Å and half at 5.70 Å", "energy_meV_per_magnetic_atom": -3.8}, {"order": "spins opposed in all of the Mn–Mn pairs at 4.62 Å, all at 5.67 Å and none at 5.70 Å", "energy_meV_per_magnetic_atom": -3.7}, {"order": "spins opposed in half of the Mn–Mn pairs at 4.62 Å, all at 5.67 Å and half at 5.70 Å", "energy_meV_per_magnetic_atom": -3.2}, {"order": "parallel spins", "energy_meV_per_magnetic_atom": 0}]}, "ground_state": {"method": "r²SCAN+U", "program": "dft", "energy_above_hull_meV_per_atom": 0}, "notes_on_the_results": {"notes": ["By their coarse meshes of k-points, the list's energies can be several meV off.", "Spins are opposed in all of the Mn–Mn pairs at 4.62 Å and in none at 5.57 Å. The spins form alternating (001) layers, 2.8 Å apart.", "This is the lowest state found from 12 collinear starts. The list's distances and energies, per Mn, are from rougher runs with fewer k-points, on the structure relaxed from parallel spins. With the full k-points, and relaxed only where that promised a gain, this state lies 3.8 meV per Mn below parallel spins. Relaxing this order promised next to no gain, so its structure is the one to which the parallel start relaxed. The list leaves out further states, from −2.9 up."]}}